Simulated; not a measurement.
{"formula": "Sc4Mg3Hf", "space_group": "P4/mmm", "property": "surface energy and work function", "of": {"face": "(1 0 0)", "terminations": ["half a plane of Sc, with Mg3Hf at 1.62 Å beneath it as cut", "half a plane of Sc, with Mg3Hf at 1.63 Å beneath it as cut"]}, "method": {"name": "r²SCAN on a slab", "program": "dft", "known_error": "In our r²SCAN tests, work functions were 0.2 eV too low on average and up to 0.7 (37 faces of 16 crystals), and five elements' mean surface energies within 21% of measurement; compounds' are untested."}, "notes": ["The surface stress is rough: in our test on one face of a metal, it went from 0.8 to 1.9 N/m with the mesh and the thickness.", "The cut leaves half of one plane on each side, and a face that ends in a whole plane can have very different values.", "The slab's two sides differ, so its energy and stress are their means, and any pair of numbers is in the order of the terminations.", "The slab is bare and stoichiometric. A learned potential (PET-OMat) chose its cut and starting positions, from which r²SCAN relaxed it, with its middle held. A reconstruction may have been missed, and no other thickness was tried.", "The values leave out spin–orbit coupling."], "structure": {"cell": {"a": 3.251, "c": 17.72}, "sites": [["Sc", "2g", 0, 0, 0.1251], ["Sc", "2g", 0, 0, 0.3784], ["Mg", "1c", 0.5, 0.5, 0], ["Mg", "2h", 0.5, 0.5, 0.2493], ["Hf", "1d", 0.5, 0.5, 0.5]], "relaxed_in": "r²SCAN", "starting_structure": "a calculated one from the Alexandria database", "slab": {"atoms": 32, "thickness_A": 13.0, "surface_cell": {"a": 3.25, "b": 17.72, "gamma": 90.0}}}, "values": {"mean_surface_energy_J_per_m2": 1.38, "work_function_eV": [3.21, 3.27], "mean_tensile_surface_stress_averaged_over_directions_N_per_m": 1.2, "outer_atoms_move_out_from_slab_middle_A": [{"Sc": -0.1}, {"Sc": -0.07}]}, "ground_state": {"method": "r²SCAN", "program": "dft", "energy_above_hull_meV_per_atom": 17, "magnetic_order": "none"}, "notes_on_the_results": {"notes": ["The cut breaks 20.8 Sc–Mg (3.18 to 3.24 Å), 6.9 Sc–Hf (3.15 Å), 6.9 Sc–Sc (3.25 Å), 5.2 Mg–Mg (3.25 Å) and 1.7 Hf–Hf (3.25 Å) bonds per nm², for the two new faces together.", "Another cut of this face gives 1.38 J/m², as the mean of its two sides.", "Another cut of this face gives 1.42 J/m²."]}, "run_times": {"this_property": ["The learned potential PET-OMat, first guess at the structure, which DFT may not use (8 atoms): 10 s on 4 vCPUs (AMD EPYC).", "The learned potential PET-OMat, screening and relaxations of candidate slabs, 3 runs (at most 112 atoms): from 39 s (1 face) to 4.8 min (15 faces) on 16 vCPUs, summing to 6.3 min.", "r²SCAN relaxation in a fixed cell, 5 runs (cell with vacuum): from 17 s (8 atoms, 144 k-points, 3 steps) to 2.6 min (32 atoms, 36 k-points, 4 steps) on 16 vCPUs, summing to 7.7 min.", "r²SCAN single point, 2 runs (8 atoms): 38 s (1,156 k-points) and 41 s (289 k-points, cell with vacuum) on 4 vCPUs (Intel Xeon).", "r²SCAN single point, 6 runs: from 25 s (8 atoms, 1,360 k-points) to 2.2 min (32 atoms, 68 k-points, cell with vacuum) on 16 vCPUs (Intel Xeon), summing to 9.2 min.", "Together these used 6.3 vCPU-hours.", "These runs were for 5 cuts of its faces together."]}}